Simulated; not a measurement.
{"series": "A free film of polar orthorhombic (Pca2₁) HfO2 with (001) faces, 2 layers of cations thick, at its crystal's own lattice", "what_changes": "what cancels the polarisation's bound charge", "about": "These values are gathered from the members' own records, and the series may have further members that aren't given here. A pair of members is compared in the methods that have both. The methods disagree on it if two put it in opposite orders, each by more than any stated margin, and it's otherwise too close to tell if one is within that margin. Signs are counted likewise. A percentage is null where the mean size is within the margin. Agreement between methods doesn't show that they're right.", "quantities": [{"quantity": "the film's gap, in eV", "methods_and_checks": [{"for": ["nothing"], "about": "Single points, in VASP unless another code is named, on r²SCAN+rVV10 structures that the learned potential PET-MAD searched, at 0 K with static nuclei. One-shot HSE06 is HSE06's energy and levels on r²SCAN+rVV10's orbitals, without self-consistency. The crystals' ionisation energies in HSE06, one-shot or self-consistent, against 9 from photoemission on oxides and GaN: 7% off on average (our mark is 10%), and 3 are too large in size; the changes between them are 71% off (mark 50%), and 24 of 27 go the right way. This missed our marks. A search with twice the effort, from another seed, found a lower form, by over 0.02 J/m², in 0 of 40 bare films that keep their phase. The largest gain was 0.00 J/m², or 0% of their mean surface energy. The records give the forms so found, but a film with no such start may have missed as much. One-shot gaps are wider than self-consistent ones by 10% in TiO2, 32% in CeO2, and within 5% of them in our other compounds that had both."}, {"for": ["1 × (F⁻ added on the polarisation's positive face and O replaced by F on its negative one)"], "about": "Single points, in VASP unless another code is named, on r²SCAN+rVV10 structures that the learned potential PET-MAD searched, at 0 K with static nuclei. One-shot HSE06 is HSE06's energy and levels on r²SCAN+rVV10's orbitals, without self-consistency. The crystals' ionisation energies in HSE06, one-shot or self-consistent, against 9 from photoemission on oxides and GaN: 7% off on average (our mark is 10%), and 3 are too large in size; the changes between them are 71% off (mark 50%), and 24 of 27 go the right way. This missed our marks. A search with twice the effort, from another seed, found a lower form, by over 0.02 J/m², in 3 of 34 films with an ending or moved ions that keep their phase. The largest gain was 0.09 J/m², or 8% of their mean surface energy. The records give the forms so found, but a film with no such start may have missed as much. One-shot gaps are wider than self-consistent ones by 10% in TiO2, 32% in CeO2, and within 5% of them in our other compounds that had both."}, {"for": ["1 × (OH⁻ added on the polarisation's positive face and H⁺ added on its negative one)"], "about": "Single points, in VASP unless another code is named, on r²SCAN+rVV10 structures that the learned potential PET-MAD searched, at 0 K with static nuclei. One-shot HSE06 is HSE06's energy and levels on r²SCAN+rVV10's orbitals, without self-consistency. The crystals' ionisation energies in HSE06, one-shot or self-consistent, against 9 from photoemission on oxides and GaN: 7% off on average (our mark is 10%), and 3 are too large in size; the changes between them are 71% off (mark 50%), and 24 of 27 go the right way. This missed our marks. A search with twice the effort, from another seed, found a lower form, by over 0.02 J/m², in 3 of 34 films with an ending or moved ions that keep their phase. The largest gain was 0.09 J/m², or 8% of their mean surface energy. The records give the forms so found, but a film with no such start may have missed as much. With hydrogen on the faces, the levels depend on which of several nearly tied arrangements is lowest. In 33 of our first 94 watered films with several forms, those within 0.1 eV of each other differed by over 0.5 eV in the vacuum's step, and by up to 1.9 eV, or 30% of an ionisation energy. One-shot gaps are wider than self-consistent ones by 10% in TiO2, 32% in CeO2, and within 5% of them in our other compounds that had both."}], "members": [{"member": "nothing", "note": "It has left its phase, as it was cut.", "r²SCAN+rVV10": 4.8, "one-shot HSE06": 6.05, "HSE06": 5.94}, {"member": "1 × (F⁻ added on the polarisation's positive face and O replaced by F on its negative one)", "note": "It has left its phase, as it was cut.", "r²SCAN+rVV10": 4.49, "one-shot HSE06": 5.69, "HSE06": 5.59}, {"member": "1 × (OH⁻ added on the polarisation's positive face and H⁺ added on its negative one)", "note": "A film that we count as having left this phase is 0.02 J/m² lower in r²SCAN+rVV10. Its polar shift is only rough, and can be off by up to 40% of the crystal's. It's taken from its middle cations' bonded anions alone, as the film is too thin or too rearranged for their whole cages.", "r²SCAN+rVV10": 4.03, "one-shot HSE06": 5.18, "HSE06": 5.06}], "agreement": {"margin": 0.05, "all methods": {"on_each_member's_sign": {"agree": 3, "disagree": 0}, "on_each_pair's_order": {"agree": 3, "disagree": 0}}, "one-shot HSE06 against r²SCAN+rVV10": {"on_each_member's_sign": {"agree": 3, "disagree": 0}, "on_each_pair's_order": {"agree": 3, "disagree": 0}, "mean_difference": 1.2, "mean_absolute_difference_as_percent_of_the_mean_size": 27.0, "mean_absolute_difference_in_changes_between_members_as_percent_of_their_mean_size": 13.0}, "HSE06 against r²SCAN+rVV10": {"on_each_member's_sign": {"agree": 3, "disagree": 0}, "on_each_pair's_order": {"agree": 3, "disagree": 0}, "mean_difference": 1.09, "mean_absolute_difference_as_percent_of_the_mean_size": 24.5, "mean_absolute_difference_in_changes_between_members_as_percent_of_their_mean_size": 14.3}}}, {"quantity": "the vacuum's level beside the polarisation's negative face, over that beside its positive one, in eV", "methods_and_checks": [{"for": ["nothing"], "about": "Single points, in VASP unless another code is named, on r²SCAN+rVV10 structures that the learned potential PET-MAD searched, at 0 K with static nuclei. One-shot HSE06 is HSE06's energy and levels on r²SCAN+rVV10's orbitals, without self-consistency. It hasn't been checked against measurements. A search with twice the effort, from another seed, found a lower form, by over 0.02 J/m², in 0 of 40 bare films that keep their phase. The largest gain was 0.00 J/m², or 0% of their mean surface energy. The records give the forms so found, but a film with no such start may have missed as much."}, {"for": ["1 × (F⁻ added on the polarisation's positive face and O replaced by F on its negative one)"], "about": "Single points, in VASP unless another code is named, on r²SCAN+rVV10 structures that the learned potential PET-MAD searched, at 0 K with static nuclei. One-shot HSE06 is HSE06's energy and levels on r²SCAN+rVV10's orbitals, without self-consistency. It hasn't been checked against measurements. A search with twice the effort, from another seed, found a lower form, by over 0.02 J/m², in 3 of 34 films with an ending or moved ions that keep their phase. The largest gain was 0.09 J/m², or 8% of their mean surface energy. The records give the forms so found, but a film with no such start may have missed as much."}, {"for": ["1 × (OH⁻ added on the polarisation's positive face and H⁺ added on its negative one)"], "about": "Single points, in VASP unless another code is named, on r²SCAN+rVV10 structures that the learned potential PET-MAD searched, at 0 K with static nuclei. One-shot HSE06 is HSE06's energy and levels on r²SCAN+rVV10's orbitals, without self-consistency. It hasn't been checked against measurements. A search with twice the effort, from another seed, found a lower form, by over 0.02 J/m², in 3 of 34 films with an ending or moved ions that keep their phase. The largest gain was 0.09 J/m², or 8% of their mean surface energy. The records give the forms so found, but a film with no such start may have missed as much. With hydrogen on the faces, the levels depend on which of several nearly tied arrangements is lowest. In 33 of our first 94 watered films with several forms, those within 0.1 eV of each other differed by over 0.5 eV in the vacuum's step, and by up to 1.9 eV, or 30% of an ionisation energy."}], "members": [{"member": "nothing", "note": "It has left its phase, as it was cut.", "r²SCAN+rVV10": 0.0, "r²SCAN": 0.0, "PBEsol": 0.0, "LDA": 0.0}, {"member": "1 × (F⁻ added on the polarisation's positive face and O replaced by F on its negative one)", "note": "It has left its phase, as it was cut.", "r²SCAN+rVV10": -0.99, "r²SCAN": -1.0, "PBEsol": -0.93, "LDA": -0.92}, {"member": "1 × (OH⁻ added on the polarisation's positive face and H⁺ added on its negative one)", "note": "A film that we count as having left this phase is 0.02 J/m² lower in r²SCAN+rVV10. Its polar shift is only rough, and can be off by up to 40% of the crystal's. It's taken from its middle cations' bonded anions alone, as the film is too thin or too rearranged for their whole cages.", "r²SCAN+rVV10": -0.31, "r²SCAN": -0.31, "PBEsol": -0.34, "LDA": -0.36}], "agreement": {"margin": 0.05, "all methods": {"on_each_member's_sign": {"agree": 2, "disagree": 0, "too_close_to_tell": 1}, "on_each_pair's_order": {"agree": 3, "disagree": 0}}, "r²SCAN against r²SCAN+rVV10": {"on_each_member's_sign": {"agree": 2, "disagree": 0, "too_close_to_tell": 1}, "on_each_pair's_order": {"agree": 3, "disagree": 0}, "mean_difference": -0.00333, "mean_absolute_difference_as_percent_of_the_mean_size": 0.8, "mean_absolute_difference_in_changes_between_members_as_percent_of_their_mean_size": 1.0}, "PBEsol against r²SCAN+rVV10": {"on_each_member's_sign": {"agree": 2, "disagree": 0, "too_close_to_tell": 1}, "on_each_pair's_order": {"agree": 3, "disagree": 0}, "mean_difference": 0.01, "mean_absolute_difference_as_percent_of_the_mean_size": 6.9, "mean_absolute_difference_in_changes_between_members_as_percent_of_their_mean_size": 9.1}, "LDA against r²SCAN+rVV10": {"on_each_member's_sign": {"agree": 2, "disagree": 0, "too_close_to_tell": 1}, "on_each_pair's_order": {"agree": 3, "disagree": 0}, "mean_difference": 0.00667, "mean_absolute_difference_as_percent_of_the_mean_size": 9.2, "mean_absolute_difference_in_changes_between_members_as_percent_of_their_mean_size": 12.1}}}]}